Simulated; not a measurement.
{"material": "amorphous SiO₂ on InAlAs₂", "family": "amorphous insulators on silicon, germanium and other cubic channels", "design": {"channel": "InAlAs2", "host": "Si", "guest": null, "share": 0.1, "nitrogen": 0}, "what": "band alignment of amorphous SiO₂ and InAlAs₂(001), as the mean of 10 stacks", "method": "A stack is periodic, with two abrupt interfaces on InAlAs₂(001), and has no native oxide, interlayer, hydrogen or fixed charge. Both of the channel's faces end in Al and In. The insulator has just enough extra anions to take the electrons of the faces' cut bonds. The channel is an unstrained, ordered cell of eight atoms, and not a random alloy. The insulator was melted and quenched between the faces by the learned potential PET-MAD, with every mass set to 25 u, under restraints that keep the channel whole, its back bonds free of anions, the anions apart and the film unpolarised. Then r²SCAN relaxed it for up to about eight steps at one k-point, with the channel's inner planes held, and lined up the two sides by the potentials at their atoms. The insulator's edges are medians over 6 cells of the glass alone, which PET-MAD quenched and r²SCAN relaxed. They are from PBE0 with 1/ε∞ of exact exchange, in one snapshot of PET-MAD's zero-point and 300 K vibrations. The channel's edges are HSE06's at r²SCAN's lattice, with the valence edge raised as spin–orbit coupling raises r²SCAN's. The code is our DFT code, but for the channel's lattice and spin–orbit shift and the glass's ε∞, which are VASP's. The optical permittivity is from r²SCAN in VASP.", "check_against_measurements": {"summary": "This method failed its check, against internal photoemission from one group on 12 channels and photoemission from seven groups on silicon. Between channels, a change in the insulator's conduction edge over the channel's valence edge was 0.68 eV off (root mean square), where 0.5 was allowed and predicting no change gives 0.70. A change of insulator was 0.69 eV off for electrons, against 0.64, and 0.87 for holes, against 0.92. Without silica, both were about twice as far off as predicting no change. Against internal photoemission, the conduction edges of insulators other than silica lay 0.5 eV too low on silicon, on average, and 0.5 eV too high on germanium. Barriers for holes were 0.7 eV too high on average, and Al₂O₃'s and HfO₂'s on silicon 0.9 to 2.3 eV too high. Nine of the alloy channels weren't compared, SiGe among them. The channel's gap, which the barrier for electrons subtracts, is unchecked, as are the density, the permittivity and the bonds.", "properties": {}}, "caveats": ["The potential feels no long-range field, and it sets where the ions near the interface end up, and so the interface's dipole. Melting eight pairs again in r²SCAN moved their mean barriers by up to 0.7 eV, and the standard errors leave that out.", "A stack has a gap if r²SCAN gives it over 0.3 eV at its one k-point. The others are averaged in, and the mean is unsound if they are the majority.", "By our own rule, a cell is partly crystallised if its cations' strongest Bragg peak is over half a perfect crystal's. Glassy ones have 0.15 to 0.4 of it, and some lie between.", "The hybrid's gaps of these glasses can miss those of real films by about 2 eV either way. Silica's is 9.9 eV against a measured 8.9 (Afanas'ev and Stesmans, 2000)."], "percent_of_stacks_with_a_gap": 90.0, "channel_gap_ev": 1.361, "values": {"electron_barrier_ev": 3.453, "hole_barrier_ev": 5.015, "insulator_gap_ev": 9.83, "density_g_cm3": 2.308, "optical_permittivity": 2.179}, "standard_errors_of_sampling": {"electron_barrier_ev": 0.247, "hole_barrier_ev": 0.234, "insulator_gap_ev": 0.192, "density_g_cm3": 0.033, "optical_permittivity": 0.02}, "standard_deviation_between_stacks_ev": 0.653, "with_the_glass_edges_from": {"r2scan": {"electron_barrier_ev": 2.25, "hole_barrier_ev": 2.527}, "hse06": {"electron_barrier_ev": 2.481, "hole_barrier_ev": 3.418}, "dielectric_dependent_pbe0_at_rest": {"electron_barrier_ev": 3.572, "hole_barrier_ev": 5.273}}, "partly_crystallised_but_counted_with_the_rest": {"stacks": "0 of 10", "cells_of_the_glass": "0 of 6"}, "definitions": "The barrier for holes is the channel's valence edge less the insulator's, and that for electrons is the insulator's conduction edge less the channel's. By our own rule, the glass's valence edge passes over one filled level for every 20 anions, which in oxides usually puts it 0.2 to 0.7 eV under the highest, and with nitrogen can put it further. Its conduction edge passes over up to as many empty levels that are spread over fewer than ten atoms.", "run_times": ["r²SCAN and HSE06 on the channel's crystal in our DFT code (8 atoms): 322 s on 16 vCPUs (Intel Xeon).", "melt, quench and vibrations of the glass with PET-MAD, 6 runs (117 atoms): 2,438 to 2,602 s each on 4 vCPUs (AMD EPYC).", "r²SCAN relaxation of the glass in our DFT code, 6 runs (117 atoms): 114 to 294 s each on 16 vCPUs (AMD EPYC, Intel Xeon).", "levels of the glass in our DFT code, once with HSE06 and twice with dielectric-dependent PBE0, 6 runs (117 atoms): 205 to 374 s each on 16 vCPUs (AMD EPYC, Intel Xeon).", "melt and quench of the insulator on the channel with PET-MAD, 10 runs (259 atoms): 1,025 to 1,640 s each on 16 vCPUs (AMD EPYC).", "r²SCAN relaxation of the stack in our DFT code, 10 runs (259 atoms): 220 to 380 s each on 16 vCPUs (AMD EPYC, Intel Xeon)."]}